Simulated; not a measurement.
{"formula": "In3(BF4)F2", "space_group": "Cmcm", "property": "Bader charges", "method": {"name": "r²SCAN+rVV10, with Bader's analysis of the density", "program": "our DFT code", "known_error": "In our tests on over 100 crystals, our DFT code's and VASP's mean charges of an element differed by 0.01 e in the median, and by about 0.3 e at most, in perchlorates, where our DFT code's match a calculation with all the electrons."}, "notes": ["Sites are numbered by element in the order of the structure's list, and are given only where an element's atoms differ by 0.05 e or more.", "A Bader charge is not an oxidation state: in a salt it's usually smaller, and in an alloy it also counts how the atoms share the space.", "Our own script averages the atoms' charges, and gives any maximum of the density on a bond between two like atoms of a non-metal or metalloid to those atoms.", "The remaining notes are on the crystal's structure and ground state.", "The gap of a halide in r²SCAN+rVV10 is typically 25 to 35% too narrow, by our tests."], "structure": {"cell": {"a": 8.634, "b": 15.409, "c": 5.598}, "sites": [["In", "4c", 0, 0.0933, 0.25], ["In", "8g", 0.2529, 0.8801, 0.25], ["B", "4c", 0, 0.6374, 0.25], ["F", "8e", 0.1577, 0, 0], ["F", "8f", 0, 0.4159, 0.5444], ["F", "8g", 0.1334, 0.688, 0.25]], "relaxed_in": "r²SCAN+rVV10", "starting_structure": "a calculated one from the Alexandria database"}, "values": {"mean_charges_e": {"In": 0.89, "B": 2.52, "F": -0.86}, "charges_of_unlike_sites_e": {"In1": 0.85, "In2": 0.91, "F1": -0.83, "F2": -0.87, "F3": -0.89}, "mean_basin_volumes_Å3": {"In": 31.0, "B": 1.0, "F": 15.4}}, "ground_state": {"method": "r²SCAN+rVV10", "program": "our DFT code", "energy_above_hull_meV_per_atom": 74, "magnetic_order": "none"}, "run_times": {"this_property": ["Our DFT code, r²SCAN+rVV10 single point with Bader charges (20 atoms, 120 k-points): 18 s on 16 vCPUs (AMD EPYC)."]}}